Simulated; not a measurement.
{"formula": "VPt6In", "space_group": "P4/mmm", "property": "electric field gradients and quadrupole couplings", "method": {"name": "r²SCAN", "program": "dft", "known_error": "These runs use the DFT code's usual PAW data, as the ground state did."}, "notes": ["The gradients are for atoms at rest. Vzz is the tensor's principal value of largest size. A coupling is the size of eQVzz/h, for the isotope's tabulated quadrupole moment Q (Stone, IAEA, INDC(NDS)-0833, 2021). A site's number counts its element's sites in the structure's order.", "Spin–orbit coupling is left out, which can move the gradients at and beside Pt and In. In our tests it moved some heavy elements' by next to nothing, and Bi's in Bi₂Se₃ by over half.", "The gradients are those of the magnetic state, whose order, uneven filling of the orbitals or slight distortion can give a site a gradient or an asymmetry that the structure's symmetry forbids. Where it makes a site's atoms differ, the largest is given. An NQR line leaves out the hyperfine field of that order, which would split it.", "The remaining notes are on the crystal's structure and ground state.", "r²SCAN can give a metal moments that are too large, or that the real one lacks, and can choose the wrong order."], "caution": "Some of these results are doubtful; see the notes after them.", "values": {"sites": {"V": {"Vzz_1e21_V_per_m2": -3.38, "asymmetry": 0.0, "isotope": "51V", "quadrupole_coupling_size_MHz": 4.25, "highest_NQR_line_MHz": 0.911}, "Pt1": {"Vzz_1e21_V_per_m2": -8.5, "asymmetry": 0.0, "Vzz_axis": "along c"}, "Pt2": {"Vzz_1e21_V_per_m2": -9.93, "asymmetry": 0.0, "Vzz_axis": "along c"}, "Pt3": {"Vzz_1e21_V_per_m2": -10.1, "asymmetry": 0.06, "Vzz_axis": "at right angles to c"}, "In": {"Vzz_1e21_V_per_m2": 2.43, "asymmetry": 0.0, "isotope": "115In", "quadrupole_coupling_size_MHz": 45.3, "highest_NQR_line_MHz": 7.55}}}, "structure": {"cell": {"a": 3.947, "c": 7.94}, "sites": [["V", "1a", 0, 0, 0], ["Pt", "1c", 0.5, 0.5, 0], ["Pt", "1d", 0.5, 0.5, 0.5], ["Pt", "4i", 0, 0.5, 0.2372], ["In", "1b", 0, 0, 0.5]], "relaxed_in": "r²SCAN", "starting_structure": "a calculated one from the Alexandria database"}, "ground_state": {"method": "r²SCAN", "program": "dft", "energy_above_hull_meV_per_atom": 0, "magnetic_order": "antiferromagnetic", "kind_of_order_is_decided_in_this_method": false}, "notes_on_the_results": {"notes": ["By Löwdin's projections in the DFT code, Pt1's d orbitals hold 8.93 electrons, and dxy + dx²−y² − (dxz + dyz)/2 − dz² is 0.00, with z along the axis of Vzz; Pt2's d orbitals hold 9.06 electrons, and dxy + dx²−y² − (dxz + dyz)/2 − dz² is +0.05, with z along the axis of Vzz; Pt3's d orbitals hold 8.98 electrons, and dxy + dx²−y² − (dxz + dyz)/2 − dz² is +0.03, with z along the axis of Vzz. These counts move charge from anions to cations, so they compare only between sites with like neighbours, and to about 0.03 electron. A positive imbalance makes Vzz more positive, but uneven p orbitals, which aren't counted, often outweigh it.", "The gradient at Pt1, Pt2 and Pt3 is what is left of large parts that cancel.", "At V and In, a coarser mesh of k-points may change the gradient by up to a quarter, or by 0.04 × 10²¹ V/m² where it is small.", "We haven't compared a gradient at Pt1, Pt2 and Pt3 with measurement, so the known error doesn't cover it.", "The remaining notes are on the crystal's structure and ground state.", "The magnetic order is undecided, since the lowest states are too close to rank with confidence."]}, "run_times": {"this_property": ["r²SCAN single point with electric field gradients (16 atoms, 768 k-points, spin-polarised): 57 s on 16 vCPUs (Intel Xeon).", "r²SCAN single point with electric field gradients on a coarser k-mesh as a check (16 atoms, 392 k-points, spin-polarised): 5.0 min on 4 vCPUs (Intel Xeon).", "r²SCAN single point (16 atoms, 392 k-points, spin-polarised): 47 s on 16 vCPUs (AMD EPYC).", "Together these used 48 vCPU-minutes."]}}